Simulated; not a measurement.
{"property": "core-level binding energies and their shifts (XPS)", "surface": "Ru(0001), with a quarter layer of O in hcp hollows (2×2)", "species": "Cr(CO)6 (hexacarbonylchromium), adsorbed whole. Its Cr is bonded to 3 Ru of the surface; 3 of its C are each bonded to 3 Ru of the surface; 3 of its O are each bonded to 1 Ru of the surface.", "structure_from": "r²SCAN+rVV10 in our DFT code relaxed it, after a search with a learned potential. It's the lowest structure found in which the adsorbate stays whole, but the search also met a lower product of a reaction. In that functional it lies at -3.10 eV from the clean slab and the free adsorbate.", "series": ["Core levels after adsorption of Cr(CO)6 on the metals, nitrides and oxides that meet in selective deposition, changing the surface", "Core levels after adsorption of Cr(CO)6 on Ru(0001), changing how the surface is ended"], "slab": "The slab was cut from the bulk crystal, with 4 atomic layers. The lowest 2 are held at the bulk's places. Here its cell has 64 Ru, 10 O, Cr and 6 C in all, on 1.01 nm², which makes 0.99 of the added species per nm².", "definition": "A binding energy is the energy that takes one electron out of that atom's core shell, with the other electrons relaxed and the nuclei held, as in the main line of an X-ray photoelectron spectrum (XPS). It counts from the Fermi level. For a shift from a gas, the clean face's work function is added. A shift is this line less the other, so that a positive one is a higher binding energy. Its initial-state part is the change in the depth of the shell's Kohn–Sham level without a hole, and its final-state part is the rest, which is negative where the hole is better screened. Satellites, multiplets and vibrations are left out.", "method": "Plane-wave PAW DFT in VASP 6.6.1, in r²SCAN, RPBE and PBEsol, all on that one structure, with a cutoff of 450 eV, real-space projectors, Gaussian smearing of 0.15 eV, a shifted 3×3 mesh, and the Coulomb kernel cut off across the vacuum. The PAW files are Ru, O, Cr_sv and C. Each energy is the difference of two self-consistent total energies, with and without the hole (ΔSCF). The hole is spherical and has no spin, and the rest of the core is frozen. The runs have no spin. The electron goes to the Fermi level. Our own classical correction, for a charge and its mirror image with the calculated dipole, takes out the repulsion of the hole's periodic images. Charges are Bader's, from critic2, and count the hole's own. They're only a rough guide to a shift, since a hole makes its atom's basin swell, and the border between two atoms of one element moves easily. So a species' gain of Bader electrons overstates what the hole draws from the slab, most of all where its atom is bonded to the surface. A bond here is a distance within about 0.4 Å of the sum of two covalent radii.", "scale": "The calculation gives only differences, so each functional is made to match one measured line of each element, which no shift depends on: Cr 2p3/2 at 574.26 eV from the Fermi level in chromium (as given by NIST Technical Note 1289); O 1s at 539.9 eV in H2O gas (as given by Ozaki et al., 2016); C 1s at 290.84 eV in CH4 gas (as given by Wang and Chong, 2025); Ru 3d5/2 at 280 eV from the Fermi level in ruthenium (as given by the X-Ray Data Booklet).", "known_errors": "Our lab check was on faces of metals, clean and with atoms or small molecules. r²SCAN missed 19 measured shifts of the substrate's own top atoms by 0.07 eV on average, or 20% of their mean size (RPBE by 0.06 eV and PBEsol by 0.06 eV), and by 0.1 at most, and had the right sign in 15 of the 15 of 0.2 eV or more. It missed 34 binding energies by 0.20 eV on average, or 0.05% (RPBE by 0.26 eV and PBEsol by 0.27 eV), and by 0.7 at most. In a change of those from one species or surface to another it missed by 0.29 eV, or 23% of the changes' mean size. That met our own marks. It had no case like this one, with such a species on this sort of substrate, so these values' errors may be larger. A transition metal's own line in a compound is less sure: r²SCAN missed 6 measured shifts of Ti, Cr, Fe and Co between gases by 0.45 eV on average, or 18% (HSE06 by 0.30 eV). The scale of Cr is set in a metallic crystal, and carries over to other materials less well. On such scales r²SCAN's binding energies of gases were off from measurements by -0.1 to +0.1 eV for Sn, -1.2 to -0.3 eV for Ti, -1.1 to -0.3 eV for Cr, +0.3 to +0.4 eV for Fe and +0.2 to +0.9 eV for Co (at most 0.3%), and no other element was tested. A distance between such a line and another element's has that error too, and shifts between like compounds should be surer. On the molecules by which we chose the PAW files, r²SCAN's shifts differed on average from those of all-electron PySCF, whose whole core relaxes, by 0.07 eV for Cr (1%; 2 molecules; 0.01 eV in the final-state part alone), 0.03 eV for O (2%; 8 molecules; 0.05 eV in the final-state part alone), 0.05 eV for C (1%; 10 molecules; 0.03 eV in the final-state part alone) and 0.34 eV for Ru (5%; 3 molecules; 0.07 eV in the final-state part alone). In tests on Al, Cu or Ru, a line moved by 0.02 eV on average and 0.07 at most with the holes twice as far apart, at the same coverage (6 holes, in PBEsol); by 0.01 eV on average and 0.02 at most with a finer k-mesh (6 holes, in PBEsol); by 0.04 eV on average and 0.14 at most with a cutoff of 600 eV and exact projectors (6 holes, in r²SCAN). At the top of a tall species the holes' distance moved one by 0.11 eV. No thicker slab of a metal was tested. No shift of a surface species from a free molecule was checked against measurements, and such a one also has the error of the face's vacuum level. The lines are for this coverage, and include the field of the species in the other cells. In three PBEsol tests outside metals, a quarter of the coverage moved a line by 0.14 to 0.37 eV, or 14 to 27% of the species' change to the vacuum level. A line also depends on its structure: bonds 0.02 Å shorter moved one molecule's Hf 4f by 0.22 eV.", "substrate": {"about": "Its own lines are of a hole in a supercell of 96 atoms of the bulk crystal, at the slab's calculated lattice. The scales' crystals have lattices of their own, so even a pure metal's line can differ a little from the one that sets its scale.", "binding_energy_eV": {"Ru 3d5/2": {"r²SCAN": 279.99, "RPBE": 280.0, "PBEsol": 279.99}}, "clean_face's_work_function_eV": {"r²SCAN": 5.21, "RPBE": 5.02, "PBEsol": 5.3}, "work_function_with_the_species_in_r²SCAN_eV": 5.23}, "lines": [{"line": "Cr 2p3/2", "atom": "Cr1", "which_is": "Cr in Cr(CO)6, bonded to 6 C, and to 3 Ru of the surface", "atoms_like_it_with_itself": 1, "bond_lengths_ang": {"C": [1.9, 1.9, 1.9, 1.97, 1.97, 1.97], "surface Ru": [2.73, 2.73, 2.73]}, "height_over_the_clean_face's_outermost_heavy_atom_ang": 1.3, "binding_energy_eV": {"r²SCAN": 574.45, "RPBE": 574.52, "PBEsol": 574.49}, "shifts": [{"from": "free Cr(CO)6's Cr bonded to 6 C", "eV": {"r²SCAN": -2.0, "RPBE": -2.05, "PBEsol": -1.91}, "initial-state_part_in_r²SCAN_eV": 0.62, "final-state_part_in_r²SCAN_eV": -2.62}], "in_r²SCAN": {"bader_charge_without_and_with_the_hole_e": [1.2, 0.94], "species'_gain_of_bader_electrons_with_the_hole": 0.94, "correction_for_the_hole's_images_already_included_eV": -0.01}}, {"line": "O 1s", "atom": "O2", "which_is": "O in Cr(CO)6, bonded to C, and to Ru of the surface", "atoms_like_it_with_itself": 3, "bond_lengths_ang": {"C": [1.24], "surface Ru": [2.12]}, "height_over_the_clean_face's_outermost_heavy_atom_ang": 0.9, "binding_energy_eV": {"r²SCAN": 531.09, "RPBE": 531.1, "PBEsol": 531.25}, "shifts": [{"from": "free Cr(CO)6's O bonded to C", "eV": {"r²SCAN": -3.61, "RPBE": -3.55, "PBEsol": -3.35}, "initial-state_part_in_r²SCAN_eV": -0.57, "final-state_part_in_r²SCAN_eV": -3.04}], "in_r²SCAN": {"bader_charge_without_and_with_the_hole_e": [-1.11, -0.74], "species'_gain_of_bader_electrons_with_the_hole": 0.85, "correction_for_the_hole's_images_already_included_eV": 0.0}}, {"line": "C 1s", "atom": "C3", "which_is": "C in Cr(CO)6, bonded to O and Cr, and to 3 Ru of the surface", "atoms_like_it_with_itself": 3, "bond_lengths_ang": {"O": [1.24], "Cr": [1.97], "surface Ru": [2.19, 2.21, 2.21]}, "height_over_the_clean_face's_outermost_heavy_atom_ang": 0.5, "binding_energy_eV": {"r²SCAN": 285.37, "RPBE": 285.37, "PBEsol": 285.59}, "shifts": [{"from": "free Cr(CO)6's C bonded to O and Cr", "eV": {"r²SCAN": -2.98, "RPBE": -2.82, "PBEsol": -2.67}, "initial-state_part_in_r²SCAN_eV": 0.27, "final-state_part_in_r²SCAN_eV": -3.25}], "in_r²SCAN": {"bader_charge_without_and_with_the_hole_e": [0.42, -0.26], "species'_gain_of_bader_electrons_with_the_hole": 1.08, "correction_for_the_hole's_images_already_included_eV": 0.0}}, {"line": "O 1s", "atom": "O4", "which_is": "O in Cr(CO)6, bonded to C", "atoms_like_it_with_itself": 3, "bond_lengths_ang": {"C": [1.14]}, "height_over_the_clean_face's_outermost_heavy_atom_ang": 3.1, "binding_energy_eV": {"r²SCAN": 532.94, "RPBE": 532.86, "PBEsol": 532.93}, "shifts": [{"from": "free Cr(CO)6's O bonded to C", "eV": {"r²SCAN": -1.76, "RPBE": -1.8, "PBEsol": -1.67}, "initial-state_part_in_r²SCAN_eV": 0.42, "final-state_part_in_r²SCAN_eV": -2.18}], "in_r²SCAN": {"bader_charge_without_and_with_the_hole_e": [-1.11, -0.71], "species'_gain_of_bader_electrons_with_the_hole": 0.87, "correction_for_the_hole's_images_already_included_eV": -0.03}}, {"line": "C 1s", "atom": "C5", "which_is": "C in Cr(CO)6, bonded to O and Cr", "atoms_like_it_with_itself": 3, "bond_lengths_ang": {"O": [1.14], "Cr": [1.9]}, "height_over_the_clean_face's_outermost_heavy_atom_ang": 2.5, "binding_energy_eV": {"r²SCAN": 286.24, "RPBE": 286.05, "PBEsol": 286.27}, "shifts": [{"from": "free Cr(CO)6's C bonded to O and Cr", "eV": {"r²SCAN": -2.11, "RPBE": -2.14, "PBEsol": -1.99}, "initial-state_part_in_r²SCAN_eV": 0.4, "final-state_part_in_r²SCAN_eV": -2.51}], "in_r²SCAN": {"bader_charge_without_and_with_the_hole_e": [1.0, 0.36], "species'_gain_of_bader_electrons_with_the_hole": 0.94, "correction_for_the_hole's_images_already_included_eV": -0.01}}, {"line": "Ru 3d5/2", "atom": "Ru6", "which_is": "surface Ru bonded to O and 9 Ru, and to 2 C and Cr of the species", "atoms_like_it_with_itself": 3, "bond_lengths_ang": {"O": [2.04], "Ru": "2.69 to 2.81", "species C": [2.21, 2.21], "species Cr": [2.73]}, "height_over_the_clean_face's_outermost_heavy_atom_ang": -0.9, "binding_energy_eV": {"r²SCAN": 280.19, "RPBE": 280.19, "PBEsol": 280.19}, "shifts": [{"from": "the substrate's own line", "eV": {"r²SCAN": 0.19, "RPBE": 0.2, "PBEsol": 0.2}, "initial-state_part_in_r²SCAN_eV": 0.23, "final-state_part_in_r²SCAN_eV": -0.04}], "in_r²SCAN": {"bader_charge_without_and_with_the_hole_e": [0.35, 0.03], "correction_for_the_hole's_images_already_included_eV": 0.0}}, {"line": "Ru 3d5/2", "atom": "Ru7", "which_is": "surface Ru bonded to 9 Ru, and to O and C of the species", "atoms_like_it_with_itself": 3, "bond_lengths_ang": {"Ru": "2.55 to 2.75", "species O": [2.12], "species C": [2.19]}, "height_over_the_clean_face's_outermost_heavy_atom_ang": -1.2, "binding_energy_eV": {"r²SCAN": 279.83, "RPBE": 279.85, "PBEsol": 279.86}, "shifts": [{"from": "the substrate's own line", "eV": {"r²SCAN": -0.16, "RPBE": -0.14, "PBEsol": -0.13}, "initial-state_part_in_r²SCAN_eV": -0.15, "final-state_part_in_r²SCAN_eV": -0.01}], "in_r²SCAN": {"bader_charge_without_and_with_the_hole_e": [0.2, -0.12], "correction_for_the_hole's_images_already_included_eV": 0.0}}], "agreement_of_the_functionals": {"shifts_whose_sign_they_agree_on": 7, "shifts_whose_sign_they_disagree_on": 0, "their_mean_span": "0.15 eV, or 8% of the shifts' mean size"}, "clean_face's_top_atoms'_binding_energies_in_r²SCAN_eV": ["O bonded to 3 Ru, 0.0 Å deep: 530.12", "Ru bonded to O and 9 Ru, 1.1 Å deep: 280.10", "Ru bonded to 9 Ru, 1.2 Å deep: 279.49", "Ru bonded to 12 Ru, 3.2 Å deep: 280.20"], "structure": {"about": "In Å, with z along the outward normal. The atoms with lines are numbered, and the rest of the species and the slab's nearest atoms follow.", "cell_ang": [[10.788, 0.0, 0.0], [-5.394, 9.343, 0.0], [0.0, 0.0, 21.0]], "atoms": ["Cr1 0.00 0.00 0.00", "O2 0.00 2.97 -0.43", "C3 -1.55 -0.90 -0.82", "O4 0.00 -2.43 1.82", "C5 0.00 -1.52 1.14", "Ru6 1.34 0.78 -2.25", "Ru7 2.73 -1.57 -2.54", "C 1.55 -0.90 -0.82", "O 2.57 -1.49 -0.43", "O -2.58 -1.49 -0.43", "C -1.32 0.76 1.15", "O -2.10 1.21 1.83", "C 0.00 1.80 -0.82", "C 1.32 0.76 1.15", "O 2.10 1.22 1.83", "O 2.89 1.67 -1.25", "Ru 0.00 3.15 -2.54", "Ru -2.73 -1.57 -2.54", "Ru -1.35 0.78 -2.25", "Ru 0.00 -1.55 -2.25", "Ru 2.70 -3.14 -4.55", "Ru 4.07 -0.76 -4.55", "Ru 1.30 -0.75 -4.52", "Ru 3.97 -3.94 -2.47", "Ru 5.39 -1.47 -2.47", "Ru 1.42 -3.96 -2.47", "Ru 4.14 0.75 -2.46", "Ru 0.00 1.50 -4.52", "Ru 2.69 1.55 -4.57", "Ru 2.72 3.21 -2.47", "O 0.00 -3.34 -1.25", "O 2.50 -7.67 -1.25", "O 0.00 6.23 -1.34", "Ru 2.67 -6.13 -2.47", "Ru 6.65 0.75 -2.47", "Ru 3.97 5.38 -2.47", "Ru 1.43 5.40 -2.46"]}, "run_times": ["the ground state of a slab in VASP, in PBEsol and then RPBE and then r²SCAN (81 atoms): 1,855 s on 16 vCPUs (AMD EPYC).", "a core hole of a slab in VASP, in PBEsol and then RPBE and then r²SCAN, 7 runs (81 atoms): 2,062 to 4,517 s each on 16 vCPUs (AMD EPYC, Intel Xeon)."]}